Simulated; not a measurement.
{"material": "amorphous Ga₀.₇Hf₀.₃O₁.₆₅ on Si₃Ge", "family": "amorphous insulators on silicon, germanium and other cubic channels", "design": {"channel": "Si3Ge", "host": "Ga", "guest": "Hf", "share": 0.3, "nitrogen": 0}, "what": "one periodic stack of amorphous Ga₀.₇Hf₀.₃O₁.₆₅ and Si₃Ge(001), with two interfaces", "formula": "Ga34Hf15Ge24O97Si64", "method": "A stack is periodic, with two abrupt interfaces on Si₃Ge(001), and has no native oxide, interlayer, hydrogen or fixed charge. The insulator has just enough extra anions to take the electrons of the faces' cut bonds. The channel is an unstrained, ordered cell of eight atoms, and not a random alloy. The insulator was melted and quenched between the faces by the learned potential PET-MAD, with every mass set to 25 u, under restraints that keep the channel whole, its back bonds free of anions, the anions apart and the film unpolarised. Then r²SCAN relaxed it for up to about eight steps at one k-point, with the channel's inner planes held, and lined up the two sides by the potentials at their atoms. The insulator's edges are medians over 6 cells of the glass alone, which PET-MAD quenched and r²SCAN relaxed. They are from PBE0 with 1/ε∞ of exact exchange, in one snapshot of PET-MAD's zero-point and 300 K vibrations. The channel's edges are HSE06's at r²SCAN's lattice, with the valence edge raised as spin–orbit coupling raises r²SCAN's. The code is our DFT code, but for the channel's lattice and spin–orbit shift and the glass's ε∞, which are VASP's.", "check_against_measurements": {"summary": "This method failed its check, against internal photoemission from one group on 12 channels and photoemission from seven groups on silicon. Between channels, a change in the insulator's conduction edge over the channel's valence edge was 0.68 eV off (root mean square), where 0.5 was allowed and predicting no change gives 0.70. A change of insulator was 0.69 eV off for electrons, against 0.64, and 0.87 for holes, against 0.92. Without silica, both were about twice as far off as predicting no change. Against internal photoemission, the conduction edges of insulators other than silica lay 0.5 eV too low on silicon, on average, and 0.5 eV too high on germanium. Barriers for holes were 0.7 eV too high on average, and Al₂O₃'s and HfO₂'s on silicon 0.9 to 2.3 eV too high. Nine of the alloy channels weren't compared, SiGe among them. The channel's gap, which the barrier for electrons subtracts, is unchecked, as are the density, the permittivity and the bonds.", "properties": {}}, "caveats": ["The potential feels no long-range field, and it sets where the ions near the interface end up, and so the interface's dipole. Melting eight pairs again in r²SCAN moved their mean barriers by up to 0.7 eV, and the standard errors leave that out.", "A stack has a gap if r²SCAN gives it over 0.3 eV at its one k-point. The others are averaged in, and the mean is unsound if they are the majority.", "By our own rule, a cell is partly crystallised if its cations' strongest Bragg peak is over half a perfect crystal's. Glassy ones have 0.15 to 0.4 of it, and some lie between.", "The hybrid's gaps of these glasses can miss those of real films by about 2 eV either way. Silica's is 9.9 eV against a measured 8.9 (Afanas'ev and Stesmans, 2000)."], "this_stack": {"electron_barrier_ev": 0.042, "hole_barrier_ev": 4.327, "r2scan_gap_at_one_k_point_ev": 0.041}, "mean_of_all_stacks": {"electron_barrier_ev": 0.221, "hole_barrier_ev": 4.148, "percent_with_a_gap": 50.0}, "partly_crystallised": false, "strongest_bragg_peak_of_the_cations": 0.189, "mean_atom_of_the_channel_faces": {"bonds_to_insulator_anions": 2.062, "bonds_to_insulator_cations": 0.0, "bonds_along_the_face": 0.0, "share_with_under_four_bonds": 0.062}, "largest_force_left_ev_angstrom": 0.11, "quench_ps": 14.4, "structure_from_learned_potential": {"lattice_angstrom": [[10.99, 0.0, 0.0], [0.0, 10.99, 0.0], [0.0, 0.0, 31.911]], "sites_fractional": [["Si", 0.9867, 0.97, 0.432], ["Si", 0.2721, 0.2706, 0.4456], ["Si", 0.9803, 0.4834, 0.4318], ["Si", 0.278, 0.7623, 0.4325], ["Si", 0.4729, 0.9785, 0.429], ["Si", 0.7871, 0.2689, 0.4351], ["Si", 0.4676, 0.4879, 0.4355], ["Si", 0.774, 0.7706, 0.4343], ["Ge", 0.1276, 0.3712, 0.3897], ["Si", 0.3672, 0.1313, 0.3901], ["Ge", 0.1248, 0.862, 0.3893], ["Si", 0.3799, 0.6254, 0.3873], ["Ge", 0.6225, 0.3705, 0.3959], ["Si", 0.8856, 0.1247, 0.3905], ["Ge", 0.6254, 0.872, 0.3901], ["Si", 0.8737, 0.6262, 0.3895], ["Si", 0.0024, 0.249, 0.3451], ["Ge", 0.2481, 0.0005, 0.3458], ["Si", 0.998, 0.744, 0.3446], ["Ge", 0.2488, 0.5013, 0.3449], ["Si", 0.4994, 0.2493, 0.3471], ["Ge", 0.7515, 0.0036, 0.3463], ["Si", 0.5032, 0.7497, 0.3446], ["Ge", 0.7449, 0.4988, 0.3471], ["Si", 0.1236, 0.1264, 0.3013], ["Si", 0.3764, 0.3736, 0.3013], ["Si", 0.1236, 0.6264, 0.3013], ["Si", 0.3764, 0.8736, 0.3013], ["Si", 0.6236, 0.1264, 0.3013], ["Si", 0.8764, 0.3736, 0.3013], ["Si", 0.6236, 0.6264, 0.3013], ["Si", 0.8764, 0.8736, 0.3013], ["Si", 0.9986, 0.0014, 0.2592], ["Si", 0.2514, 0.2486, 0.2592], ["Si", 0.9986, 0.5014, 0.2592], ["Si", 0.2514, 0.7486, 0.2592], ["Si", 0.4986, 0.0014, 0.2592], ["Si", 0.7514, 0.2486, 0.2592], ["Si", 0.4986, 0.5014, 0.2592], ["Si", 0.7514, 0.7486, 0.2592], ["Ge", 0.1236, 0.3736, 0.2162], ["Si", 0.3764, 0.1264, 0.2162], ["Ge", 0.1236, 0.8736, 0.2162], ["Si", 0.3764, 0.6264, 0.2162], ["Ge", 0.6236, 0.3736, 0.2162], ["Si", 0.8764, 0.1264, 0.2162], ["Ge", 0.6236, 0.8736, 0.2162], ["Si", 0.8764, 0.6264, 0.2162], ["Si", 0.9986, 0.2486, 0.1722], ["Ge", 0.2514, 0.0014, 0.1722], ["Si", 0.9986, 0.7486, 0.1722], ["Ge", 0.2514, 0.5014, 0.1722], ["Si", 0.4986, 0.2486, 0.1722], ["Ge", 0.7514, 0.0014, 0.1722], ["Si", 0.4986, 0.7486, 0.1722], ["Ge", 0.7514, 0.5014, 0.1722], ["Si", 0.1236, 0.1264, 0.1292], ["Si", 0.3764, 0.3736, 0.1292], ["Si", 0.1236, 0.6264, 0.1292], ["Si", 0.3764, 0.8736, 0.1292], ["Si", 0.6236, 0.1264, 0.1292], ["Si", 0.8764, 0.3736, 0.1292], ["Si", 0.6236, 0.6264, 0.1292], ["Si", 0.8764, 0.8736, 0.1292], ["Si", 0.0027, 0.9993, 0.0857], ["Si", 0.2551, 0.2483, 0.0836], ["Si", 0.9991, 0.4989, 0.0868], ["Si", 0.2508, 0.7522, 0.0855], ["Si", 0.4959, 0.0081, 0.0861], ["Si", 0.7532, 0.2468, 0.0876], ["Si", 0.4987, 0.5033, 0.0857], ["Si", 0.7504, 0.7488, 0.085], ["Ge", 0.1205, 0.3695, 0.0416], ["Si", 0.3907, 0.1386, 0.0371], ["Ge", 0.1221, 0.8726, 0.0397], ["Si", 0.3842, 0.6379, 0.042], ["Ge", 0.6117, 0.3573, 0.0452], ["Si", 0.8859, 0.1313, 0.0442], ["Ge", 0.6215, 0.8822, 0.0442], ["Si", 0.8741, 0.6176, 0.0427], ["Si", 0.9802, 0.2654, 0.9952], ["Ge", 0.2669, 0.9958, 0.9936], ["Si", 0.0177, 0.7176, 0.9994], ["Ge", 0.242, 0.5161, 0.0013], ["Si", 0.5161, 0.1918, 0.975], ["Ge", 0.7421, 0.0246, 0.0012], ["Si", 0.4834, 0.7879, 0.9977], ["Ge", 0.7588, 0.4644, 0.0005], ["O", 0.5636, 0.4589, 0.7989], ["O", 0.4322, 0.2611, 0.777], ["O", 0.5723, 0.7491, 0.9607], ["O", 0.3276, 0.5165, 0.7997], ["O", 0.5333, 0.5667, 0.8958], ["Hf", 0.9454, 0.607, 0.6315], ["O", 0.5176, 0.5299, 0.709], ["O", 0.2185, 0.8689, 0.7116], ["O", 0.4893, 0.7773, 0.5261], ["O", 0.5377, 0.0176, 0.4731], ["O", 0.7954, 0.2807, 0.5696], ["Ga", 0.9417, 0.1888, 0.7191], ["O", 0.5023, 0.8224, 0.6974], ["Ga", 0.4509, 0.8314, 0.8333], ["O", 0.9757, 0.5998, 0.5689], ["O", 0.4731, 0.2942, 0.7], ["Ga", 0.6916, 0.0996, 0.6853], ["O", 0.4128, 0.0583, 0.5546], ["O", 0.4987, 0.5598, 0.4801], ["Ga", 0.0043, 0.2361, 0.8146], ["O", 0.1913, 0.7471, 0.799], ["O", 0.6483, 0.0349, 0.552], ["O", 0.3149, 0.7352, 0.6253], ["Ga", 0.4659, 0.3387, 0.6462], ["Ga", 0.8433, 0.3286, 0.8727], ["O", 0.0408, 0.9596, 0.9023], ["Hf", 0.1022, 0.6421, 0.5211], ["O", 0.5597, 0.2852, 0.5378], ["O", 0.1263, 0.6252, 0.9863], ["O", 0.1967, 0.0711, 0.859], ["O", 0.4957, 0.571, 0.5617], ["O", 0.9476, 0.7714, 0.96], ["O", 0.5124, 0.9239, 0.6224], ["Hf", 0.5461, 0.2721, 0.8298], ["O", 0.7917, 0.5103, 0.7244], ["Ga", 0.2716, 0.169, 0.8123], ["O", 0.0952, 0.5104, 0.6488], ["Ga", 0.1845, 0.0372, 0.7122], ["O", 0.029, 0.7788, 0.6339], ["O", 0.7893, 0.9759, 0.9511], ["O", 0.0462, 0.9269, 0.7979], ["Ga", 0.4339, 0.6138, 0.6157], ["Ga", 0.5398, 0.0778, 0.5998], ["O", 0.1387, 0.1051, 0.5535], ["O", 0.4109, 0.1444, 0.8463], ["O", 0.6907, 0.5079, 0.9516], ["O", 0.8766, 0.35, 0.8112], ["O", 0.8155, 0.7056, 0.6629], ["Ga", 0.7079, 0.1889, 0.5306], ["Ga", 0.1672, 0.8098, 0.6031], ["O", 0.776, 0.7197, 0.8943], ["Hf", 0.6018, 0.8971, 0.7454], ["O", 0.4425, 0.3748, 0.8703], ["O", 0.3248, 0.0705, 0.6784], ["Ga", 0.8799, 0.4352, 0.5619], ["Hf", 0.1342, 0.88, 0.8522], ["O", 0.7325, 0.9198, 0.7904], ["O", 0.7248, 0.7166, 0.4779], ["O", 0.4825, 0.104, 0.9361], ["Ga", 0.4489, 0.5265, 0.8445], ["O", 0.2521, 0.6973, 0.4805], ["O", 0.2701, 0.4179, 0.7166], ["O", 0.7539, 0.198, 0.4778], ["O", 0.2412, 0.0486, 0.9397], ["O", 0.6109, 0.3954, 0.6221], ["Ga", 0.6722, 0.9921, 0.8426], ["O", 0.3144, 0.8595, 0.8668], ["Hf", 0.9068, 0.8771, 0.677], ["Hf", 0.4201, 0.4282, 0.7474], ["O", 0.9663, 0.2063, 0.8711], ["Hf", 0.3774, 0.0292, 0.8938], ["Ga", 0.1296, 0.2545, 0.5258], ["Ga", 0.0841, 0.1201, 0.9079], ["Ga", 0.5682, 0.4086, 0.9158], ["Ga", 0.6454, 0.8113, 0.6218], ["O", 0.7308, 0.515, 0.5419], ["O", 0.0318, 0.5422, 0.8206], ["O", 0.8088, 0.2241, 0.6842], ["Ga", 0.6475, 0.672, 0.5254], ["O", 0.1154, 0.8187, 0.5466], ["O", 0.9285, 0.13, 0.7745], ["O", 0.5022, 0.3317, 0.961], ["O", 0.2437, 0.5694, 0.5508], ["O", 0.8792, 0.3822, 0.448], ["O", 0.2787, 0.2934, 0.5574], ["Ga", 0.4155, 0.154, 0.727], ["O", 0.561, 0.0689, 0.7203], ["O", 0.9679, 0.8024, 0.7269], ["O", 0.9003, 0.4672, 0.8958], ["O", 0.5405, 0.9301, 0.8706], ["O", 0.0672, 0.0053, 0.4728], ["O", 0.7647, 0.9593, 0.7055], ["O", 0.4697, 0.9107, 0.7844], ["Ga", 0.1747, 0.5789, 0.7942], ["Ga", 0.886, 0.9812, 0.8006], ["Ga", 0.5994, 0.4325, 0.5645], ["O", 0.3608, 0.463, 0.6261], ["O", 0.3718, 0.874, 0.444], ["O", 0.1414, 0.2887, 0.4716], ["Ga", 0.5014, 0.9434, 0.5213], ["O", 0.3787, 0.8787, 0.979], ["O", 0.0265, 0.5567, 0.4746], ["Hf", 0.9149, 0.4834, 0.7697], ["O", 0.2719, 0.099, 0.7568], ["O", 0.7078, 0.7789, 0.5669], ["O", 0.9996, 0.3448, 0.7275], ["O", 0.344, 0.1805, 0.4787], ["Ga", 0.1098, 0.8137, 0.7546], ["O", 0.6607, 0.1503, 0.6315], ["O", 0.9017, 0.0081, 0.5423], ["O", 0.6528, 0.1585, 0.9899], ["O", 0.6556, 0.712, 0.7493], ["O", 0.0241, 0.0535, 0.6945], ["O", 0.5818, 0.6642, 0.638], ["O", 0.0147, 0.755, 0.8723], ["O", 0.0758, 0.5667, 0.7438], ["O", 0.5133, 0.6798, 0.8254], ["O", 0.1572, 0.2848, 0.8065], ["Hf", 0.6683, 0.6142, 0.6977], ["Hf", 0.9084, 0.6106, 0.8626], ["Hf", 0.3655, 0.8824, 0.6661], ["O", 0.8025, 0.5926, 0.8099], ["Ga", 0.7581, 0.2991, 0.6298], ["O", 0.8745, 0.3611, 0.9816], ["Ga", 0.0561, 0.9761, 0.5281], ["O", 0.1722, 0.2687, 0.6312], ["O", 0.6766, 0.3264, 0.8785], ["O", 0.6622, 0.1434, 0.8222], ["O", 0.4267, 0.2005, 0.6152], ["O", 0.0442, 0.2001, 0.9563], ["Ga", 0.6496, 0.6534, 0.9245], ["Ga", 0.3875, 0.6359, 0.5156], ["Hf", 0.2572, 0.1312, 0.6052], ["Ga", 0.7855, 0.9299, 0.5671], ["Hf", 0.8815, 0.8725, 0.9132], ["Ga", 0.1177, 0.448, 0.7045], ["O", 0.8798, 0.8723, 0.4461], ["O", 0.7806, 0.9194, 0.6253], ["O", 0.046, 0.3764, 0.5559], ["O", 0.3557, 0.3962, 0.4489], ["Ga", 0.6433, 0.6125, 0.7963], ["O", 0.8554, 0.4462, 0.6227], ["O", 0.2279, 0.9554, 0.6195], ["Ga", 0.4089, 0.2166, 0.5278], ["Hf", 0.1928, 0.4217, 0.5994], ["O", 0.834, 0.9695, 0.858]]}, "structure_after_r2scan": {"lattice_angstrom": [[10.99, 0.0, 0.0], [0.0, 10.99, 0.0], [0.0, 0.0, 31.911]], "sites_fractional": [["Si", 0.9799, 0.972, 0.4307], ["Si", 0.2637, 0.2729, 0.4431], ["Si", 0.9727, 0.4839, 0.4304], ["Si", 0.2748, 0.7618, 0.4327], ["Si", 0.4669, 0.9804, 0.4293], ["Si", 0.7817, 0.2677, 0.4347], ["Si", 0.4664, 0.4863, 0.4357], ["Si", 0.7701, 0.7707, 0.4325], ["Ge", 0.1245, 0.376, 0.3897], ["Si", 0.3643, 0.1333, 0.3901], ["Ge", 0.1213, 0.8622, 0.3899], ["Si", 0.3789, 0.6259, 0.3882], ["Ge", 0.619, 0.3692, 0.3961], ["Si", 0.8826, 0.1273, 0.3901], ["Ge", 0.6205, 0.8745, 0.39], ["Si", 0.8698, 0.6272, 0.3882], ["Si", 0.0025, 0.2497, 0.345], ["Ge", 0.248, 0.9993, 0.3458], ["Si", 0.9974, 0.7435, 0.3442], ["Ge", 0.2496, 0.5022, 0.3446], ["Si", 0.4976, 0.2478, 0.3468], ["Ge", 0.7509, 0.0036, 0.3459], ["Si", 0.5017, 0.7489, 0.3445], ["Ge", 0.7428, 0.4969, 0.3466], ["Si", 0.1236, 0.1264, 0.3013], ["Si", 0.3764, 0.3736, 0.3013], ["Si", 0.1236, 0.6264, 0.3013], ["Si", 0.3764, 0.8736, 0.3013], ["Si", 0.6236, 0.1264, 0.3013], ["Si", 0.8764, 0.3736, 0.3013], ["Si", 0.6236, 0.6264, 0.3013], ["Si", 0.8764, 0.8736, 0.3013], ["Si", 0.9986, 0.0014, 0.2592], ["Si", 0.2514, 0.2486, 0.2592], ["Si", 0.9986, 0.5014, 0.2592], ["Si", 0.2514, 0.7486, 0.2592], ["Si", 0.4986, 0.0014, 0.2592], ["Si", 0.7514, 0.2486, 0.2592], ["Si", 0.4986, 0.5014, 0.2592], ["Si", 0.7514, 0.7486, 0.2592], ["Ge", 0.1236, 0.3736, 0.2162], ["Si", 0.3764, 0.1264, 0.2162], ["Ge", 0.1236, 0.8736, 0.2162], ["Si", 0.3764, 0.6264, 0.2162], ["Ge", 0.6236, 0.3736, 0.2162], ["Si", 0.8764, 0.1264, 0.2162], ["Ge", 0.6236, 0.8736, 0.2162], ["Si", 0.8764, 0.6264, 0.2162], ["Si", 0.9986, 0.2486, 0.1722], ["Ge", 0.2514, 0.0014, 0.1722], ["Si", 0.9986, 0.7486, 0.1722], ["Ge", 0.2514, 0.5014, 0.1722], ["Si", 0.4986, 0.2486, 0.1722], ["Ge", 0.7514, 0.0014, 0.1722], ["Si", 0.4986, 0.7486, 0.1722], ["Ge", 0.7514, 0.5014, 0.1722], ["Si", 0.1236, 0.1264, 0.1292], ["Si", 0.3764, 0.3736, 0.1292], ["Si", 0.1236, 0.6264, 0.1292], ["Si", 0.3764, 0.8736, 0.1292], ["Si", 0.6236, 0.1264, 0.1292], ["Si", 0.8764, 0.3736, 0.1292], ["Si", 0.6236, 0.6264, 0.1292], ["Si", 0.8764, 0.8736, 0.1292], ["Si", 0.0009, 0.9988, 0.0859], ["Si", 0.2564, 0.2468, 0.0838], ["Si", 0.9969, 0.4993, 0.0871], ["Si", 0.2476, 0.7538, 0.0855], ["Si", 0.4969, 0.0065, 0.0858], ["Si", 0.7494, 0.25, 0.0879], ["Si", 0.5028, 0.5013, 0.0867], ["Si", 0.7501, 0.7481, 0.0853], ["Ge", 0.1125, 0.3586, 0.0421], ["Si", 0.39, 0.1352, 0.0366], ["Ge", 0.115, 0.8701, 0.0391], ["Si", 0.3894, 0.6382, 0.0435], ["Ge", 0.5975, 0.3464, 0.045], ["Si", 0.8784, 0.1277, 0.0452], ["Ge", 0.6194, 0.8777, 0.0434], ["Si", 0.8671, 0.6123, 0.0427], ["Si", 0.969, 0.2575, 0.9958], ["Ge", 0.2618, 0.9918, 0.9951], ["Si", 0.0107, 0.7131, 0.0013], ["Ge", 0.2232, 0.529, 0.0162], ["Si", 0.5076, 0.1815, 0.9749], ["Ge", 0.7372, 0.0219, 0.001], ["Si", 0.4785, 0.7868, 0.997], ["Ge", 0.7486, 0.4549, 0.0028], ["O", 0.5543, 0.4471, 0.7983], ["O", 0.4247, 0.2495, 0.7769], ["O", 0.5609, 0.7462, 0.9582], ["O", 0.3173, 0.5042, 0.8004], ["O", 0.5266, 0.5551, 0.8951], ["Hf", 0.9335, 0.5968, 0.6297], ["O", 0.5085, 0.5134, 0.7085], ["O", 0.2018, 0.8552, 0.7123], ["O", 0.4778, 0.7702, 0.5246], ["O", 0.53, 0.0184, 0.4742], ["O", 0.7814, 0.2696, 0.5695], ["Ga", 0.9301, 0.1776, 0.7191], ["O", 0.4846, 0.8149, 0.6983], ["Ga", 0.4396, 0.8181, 0.8338], ["O", 0.9641, 0.5926, 0.5675], ["O", 0.4542, 0.2815, 0.6999], ["Ga", 0.6795, 0.0879, 0.6855], ["O", 0.3973, 0.0513, 0.5534], ["O", 0.4993, 0.5594, 0.4811], ["Ga", 0.992, 0.2215, 0.8154], ["O", 0.1787, 0.7325, 0.799], ["O", 0.6343, 0.0256, 0.5521], ["O", 0.2985, 0.7245, 0.6259], ["Ga", 0.451, 0.3274, 0.6461], ["Ga", 0.8332, 0.3143, 0.8737], ["O", 0.0312, 0.9466, 0.9022], ["Hf", 0.0912, 0.6382, 0.5203], ["O", 0.5469, 0.2759, 0.5372], ["O", 0.1238, 0.6228, 0.9865], ["O", 0.1854, 0.0558, 0.8588], ["O", 0.4751, 0.5582, 0.5625], ["O", 0.9432, 0.7617, 0.9603], ["O", 0.4948, 0.9132, 0.6218], ["Hf", 0.5349, 0.2599, 0.8304], ["O", 0.7774, 0.4959, 0.7261], ["Ga", 0.2582, 0.1538, 0.8138], ["O", 0.0807, 0.4988, 0.6482], ["Ga", 0.1723, 0.024, 0.7141], ["O", 0.0157, 0.77, 0.6334], ["O", 0.7857, 0.9669, 0.9515], ["O", 0.0333, 0.9113, 0.7981], ["Ga", 0.4171, 0.6025, 0.6163], ["Ga", 0.5253, 0.0675, 0.5995], ["O", 0.1228, 0.0993, 0.5522], ["O", 0.3991, 0.1331, 0.847], ["O", 0.6785, 0.4973, 0.9529], ["O", 0.8659, 0.3366, 0.8118], ["O", 0.8071, 0.689, 0.6639], ["Ga", 0.6951, 0.1786, 0.5298], ["Ga", 0.154, 0.8021, 0.6024], ["O", 0.7667, 0.7071, 0.8949], ["Hf", 0.5885, 0.8861, 0.7455], ["O", 0.4328, 0.3638, 0.87], ["O", 0.3146, 0.0547, 0.6811], ["Ga", 0.8655, 0.4241, 0.5608], ["Hf", 0.1233, 0.8658, 0.8523], ["O", 0.7199, 0.9075, 0.7904], ["O", 0.7249, 0.7141, 0.4764], ["O", 0.4731, 0.0916, 0.9358], ["Ga", 0.4408, 0.5152, 0.8445], ["O", 0.2458, 0.6936, 0.4803], ["O", 0.2567, 0.4154, 0.718], ["O", 0.7491, 0.1987, 0.4781], ["O", 0.2306, 0.0392, 0.9396], ["O", 0.5963, 0.3832, 0.6218], ["Ga", 0.6626, 0.9783, 0.8434], ["O", 0.3031, 0.8441, 0.8669], ["Hf", 0.892, 0.8621, 0.6765], ["Hf", 0.409, 0.4158, 0.7476], ["O", 0.957, 0.1926, 0.872], ["Hf", 0.3679, 0.016, 0.8948], ["Ga", 0.1169, 0.2481, 0.5232], ["Ga", 0.0756, 0.1061, 0.9099], ["Ga", 0.5596, 0.3979, 0.9164], ["Ga", 0.6251, 0.799, 0.6185], ["O", 0.7161, 0.5051, 0.5409], ["O", 0.0206, 0.5282, 0.8209], ["O", 0.7975, 0.2112, 0.684], ["Ga", 0.6365, 0.6601, 0.52], ["O", 0.1, 0.8141, 0.5459], ["O", 0.9157, 0.1174, 0.7748], ["O", 0.4861, 0.3193, 0.959], ["O", 0.2278, 0.5599, 0.5503], ["O", 0.873, 0.3821, 0.4468], ["O", 0.2662, 0.2847, 0.5564], ["Ga", 0.4045, 0.1406, 0.7281], ["O", 0.5528, 0.0609, 0.7225], ["O", 0.951, 0.7914, 0.7274], ["O", 0.8901, 0.4546, 0.8955], ["O", 0.5298, 0.9164, 0.8706], ["O", 0.0555, 0.0099, 0.4725], ["O", 0.7494, 0.9445, 0.7043], ["O", 0.4575, 0.8984, 0.785], ["Ga", 0.1638, 0.5644, 0.7946], ["Ga", 0.8742, 0.9674, 0.8004], ["Ga", 0.5841, 0.4247, 0.5642], ["O", 0.3445, 0.4513, 0.6269], ["O", 0.3657, 0.8759, 0.4452], ["O", 0.1327, 0.293, 0.4702], ["Ga", 0.4864, 0.9358, 0.5202], ["O", 0.3705, 0.8738, 0.9786], ["O", 0.018, 0.5554, 0.4734], ["Hf", 0.9039, 0.4702, 0.7705], ["O", 0.2614, 0.086, 0.7585], ["O", 0.6905, 0.7654, 0.5642], ["O", 0.989, 0.3336, 0.728], ["O", 0.3268, 0.1757, 0.4774], ["Ga", 0.0941, 0.7965, 0.7547], ["O", 0.646, 0.1387, 0.632], ["O", 0.8855, 0.9973, 0.5419], ["O", 0.6495, 0.1521, 0.9853], ["O", 0.6441, 0.7005, 0.748], ["O", 0.0136, 0.0434, 0.6951], ["O", 0.5663, 0.6539, 0.6384], ["O", 0.0066, 0.7399, 0.8729], ["O", 0.0623, 0.5579, 0.744], ["O", 0.5032, 0.6676, 0.824], ["O", 0.1449, 0.2703, 0.8067], ["Hf", 0.6585, 0.5993, 0.6971], ["Hf", 0.8968, 0.5986, 0.8631], ["Hf", 0.3492, 0.8716, 0.6666], ["O", 0.7918, 0.5816, 0.81], ["Ga", 0.7445, 0.2876, 0.629], ["O", 0.8662, 0.3553, 0.9821], ["Ga", 0.0399, 0.9705, 0.5268], ["O", 0.1613, 0.2576, 0.6303], ["O", 0.6664, 0.3155, 0.8787], ["O", 0.6509, 0.1303, 0.824], ["O", 0.4116, 0.1881, 0.6157], ["O", 0.0335, 0.1912, 0.9569], ["Ga", 0.64, 0.6418, 0.9256], ["Ga", 0.3769, 0.629, 0.5161], ["Hf", 0.2426, 0.1217, 0.6022], ["Ga", 0.7702, 0.9154, 0.5658], ["Hf", 0.8732, 0.8594, 0.9142], ["Ga", 0.1042, 0.4396, 0.7041], ["O", 0.8726, 0.8747, 0.4449], ["O", 0.7648, 0.9001, 0.6241], ["O", 0.0314, 0.3654, 0.5559], ["O", 0.3557, 0.3944, 0.4503], ["Ga", 0.6333, 0.6004, 0.7949], ["O", 0.8404, 0.4377, 0.6217], ["O", 0.2142, 0.9481, 0.6192], ["Ga", 0.3969, 0.2089, 0.5255], ["Hf", 0.1789, 0.4099, 0.5982], ["O", 0.8247, 0.9537, 0.8578]]}, "definitions": "The barrier for holes is the channel's valence edge less the insulator's, and that for electrons is the insulator's conduction edge less the channel's. By our own rule, the glass's valence edge passes over one filled level for every 20 anions, which in oxides usually puts it 0.2 to 0.7 eV under the highest, and with nitrogen can put it further. Its conduction edge passes over up to as many empty levels that are spread over fewer than ten atoms.", "run_times": ["r²SCAN and HSE06 on the channel's crystal in our DFT code (8 atoms): 120 s on 16 vCPUs (Intel Xeon).", "melt, quench and vibrations of the glass with PET-MAD, 6 runs (114 atoms): 2,426 to 3,129 s each on 4 vCPUs (AMD EPYC).", "r²SCAN relaxation of the glass in our DFT code, 6 runs (114 atoms): 169 to 341 s each on 16 vCPUs (AMD EPYC, Intel Xeon).", "levels of the glass in our DFT code, once with HSE06 and twice with dielectric-dependent PBE0, 6 runs (114 atoms): 512 to 925 s each on 16 vCPUs (AMD EPYC, Intel Xeon).", "melt and quench of the insulator on the channel with PET-MAD, 10 runs (234 atoms): 522 to 1,609 s each on 16 vCPUs (AMD EPYC, Intel Xeon).", "r²SCAN relaxation of the stack in our DFT code, 10 runs (234 atoms): 173 to 796 s each on 16 vCPUs (AMD EPYC, Intel Xeon)."]}